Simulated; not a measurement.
{"formula": "LaSn2Sb2", "space_group": "Cmcm", "property": "Mössbauer parameters", "of": {"nucleus": "121Sb"}, "method": {"name": "r²SCAN+rVV10", "program": "dft", "known_error": "In our tests its isomer shifts missed 16 measured ones by 0.5 mm/s on average, and its quadrupole couplings missed 83 measured ones of various elements, three of them Sb's, by 10% in the median."}, "notes": ["The parameters are for atoms at rest. Velocities are for the γ ray of 37.13 keV. The coupling is eQVzz, for the ground level's tabulated quadrupole moment Q of −543 mb (Stone, IAEA, INDC(NDS)-0833, 2021). A site's number counts its element's sites in the structure's order.", "The isomer shift is against InSb, from the density at the nucleus by a straight line that is fitted to the measured shifts of 16 sites. In our tests that line put InSb itself at +0.47 mm/s, and not at zero. How well it ranks similar crystals hasn't been tested.", "Spin–orbit coupling is left out, which can move the gradients at and beside Sn and Sb. In our tests it moved some heavy elements' by next to nothing, and Bi's in Bi₂Se₃ by over half.", "Where the asymmetry is near 1, the signs and Vzz's axis say little."], "values": {"sites": {"Sb1": {"isomer_shift_mm_per_s": -0.02, "quadrupole_coupling_mm_per_s": -9.85, "Vzz_1e21_V_per_m2": 22.5, "asymmetry": 0.89, "Vzz_axis": "along b"}, "Sb2": {"isomer_shift_mm_per_s": -1.08, "quadrupole_coupling_mm_per_s": 17.12, "Vzz_1e21_V_per_m2": -39.0, "asymmetry": 0.1, "Vzz_axis": "along b"}}, "mean_isomer_shift_mm_per_s": -0.55}, "structure": {"cell": {"a": 4.301, "b": 30.576, "c": 4.493}, "sites": [["La", "4c", 0, 0.1659, 0.25], ["Sn", "4c", 0, 0.5343, 0.25], ["Sn", "4c", 0, 0.939, 0.25], ["Sb", "4c", 0, 0.3662, 0.25], ["Sb", "4c", 0, 0.7506, 0.25]], "relaxed_in": "r²SCAN+rVV10", "starting_structure": "a calculated one from the Alexandria database"}, "ground_state": {"method": "r²SCAN+rVV10", "program": "dft", "energy_above_hull_meV_per_atom": 87, "magnetic_order": "none"}, "notes_on_the_results": {"notes": ["By Löwdin's projections, Sb1's valence shell holds 1.59 s and 3.59 p electrons, of which the p orbital along the axis of Vzz holds 1.08 electrons, and the two across it 1.26 each on average; Sb2's valence shell holds 1.66 s and 3.36 p electrons, of which the p orbital along the axis of Vzz holds 1.37 electrons, and the two across it 1.00 each on average. These counts move charge from anions to cations, so they compare only between sites with like neighbours, and to about 0.03 electron. In our tests such counts followed large changes of a gradient, but not always those of about 10%. In a few test crystals an s electron was worth about −19 mm/s of shift, and a p electron +1."]}, "run_times": {"this_property": ["r²SCAN+rVV10 single point with electric field gradients, 2 runs (10 atoms): 16 s (630 k-points) and 33 s (1,440 k-points) on 16 vCPUs (AMD EPYC).", "r²SCAN+rVV10 single point (10 atoms, 495 k-points): 30 s on 16 vCPUs (AMD EPYC).", "Together these used 21 vCPU-minutes."]}}